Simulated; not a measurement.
{"formula": "Ti3Si2", "space_group": "P4/mbm", "property": "relaxed structure and formation energy", "method": {"name": "r²SCAN", "program": "dft", "known_error": "On alloys and other crystals with few anions or none in our tests, it missed measured formation enthalpies by 0.05 eV per atom and volumes by 1.5% on average. Its competing phases and elements may have used one too. Put on one zero, their energies agreed within 0.13 meV per atom in nine of ten, but about one magnetic run in fifty ended in another state."}, "notes": ["A learned potential took the relaxation's first steps, and DFT finished it. No distortion of lower symmetry was looked for, except any that an order of spins or orbitals brings, so the crystal may be unstable against one.", "The hull is built from a list of measured and predicted phases of these elements, in the same method. Most of those were relaxed by a learned potential and then loosely by DFT, which in a few left the potential's cell as it was.", "In our tests the cohesive energies of 22 transition metals missed by 0.4 eV per atom on average, and a compound carries its elements' errors in proportion.", "The states at the Fermi level are averaged over about 0.1 eV.", "A label such as Ti1 counts that element's sites, in the structure's order.", "The formation energy is relative to ω-Ti (lower in r²SCAN than its usual form) and diamond Si.", "Our list of phases has no other structure of this formula, so none was compared."], "structure": {"cell": {"a": 6.669, "c": 3.403}, "sites": [["Ti", "2a", 0, 0, 0], ["Ti", "4h", 0.1722, 0.6722, 0.5], ["Si", "4g", 0.3734, 0.8734, 0]], "relaxed_in": "r²SCAN", "before_relaxation": {"source": "a calculated one from the Open Quantum Materials Database", "space_group": "P4/mbm", "cell": {"a": 6.688, "c": 3.397}, "sites": [["Ti", "2a", 0, 0, 0], ["Ti", "4h", 0.1725, 0.6725, 0.5], ["Si", "4g", 0.373, 0.873, 0]]}}, "values": {"formation_energy_eV_per_atom": -0.796, "energy_above_hull_meV_per_atom": 13, "cohesive_energy_eV_per_atom": 5.47, "band_gap_eV": 0.0, "states_at_fermi_level_per_eV_per_atom": 0.75, "unenhanced_sommerfeld_coefficient_mJ_per_K2_per_mol_of_atoms": 1.76, "density_g_per_cm3": 4.38, "volume_Å3_per_atom": 15.14, "magnetic_order": "none", "dimensions_of_bonding": 3, "is_polar": false, "nearest_neighbours_Å": {"Si–Si": 2.39, "Ti–Si": 2.55}, "neighbours": {"Ti1": "4 Si at 2.63 Å and 10 Ti (8 at 3.00 and 2 at 3.40 Å)", "Ti2": "6 Si (2 at 2.55 and 4 at 2.64 Å) and 5 Ti (4 at 3.00 and 1 at 3.25 Å)", "Si": "1 Si at 2.39 Å and 8 Ti (2 at 2.55, 2 at 2.63 and 4 at 2.64 Å)"}, "lowest_mixture_of_other_formulas": [{"formula": "Ti5Si3", "space_group": "P6_3/mcm", "share_of_atoms": 0.64, "formation_energy_eV_per_atom": -0.802, "structure_is_from": "the Materials Project"}, {"formula": "Ti5Si4", "space_group": "P4_12_12", "share_of_atoms": 0.36, "formation_energy_eV_per_atom": -0.819, "structure_is_from": "the Materials Project"}], "energy_above_that_mixture_meV_per_atom": 13}, "notes_on_the_results": {"notes": ["The relaxed crystal is itself among the listed phases, one built by analogy with a form of Hf₃Si₂.", "No lower state came from starting with parallel or opposed spins."]}, "run_times": {"relaxation_and_ground_state": ["The learned potential PET-MAD, first guess at the structure, which DFT may not use (10 atoms): 17 s on 4 vCPUs (AMD EPYC).", "r²SCAN single point, 17 runs: from 5 s (10 atoms, 216 k-points, light settings) to 47 s (20 atoms, 108 k-points, spin-polarised, light settings) on 4 vCPUs, summing to 5.5 min.", "r²SCAN relaxation (10 atoms, 252 k-points, 6 steps): 26 s on 4 vCPUs (Intel Xeon Platinum 8259CL).", "r²SCAN single point with band energies (10 atoms, 300 k-points, bands at 158 k-points): 9 s on 4 vCPUs (AMD EPYC 9R45).", "Together these used 26 vCPU-minutes."]}}